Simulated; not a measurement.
{"material": "amorphous Ta₇₅Al₁₄Zr₁₁ oxide", "family": "amorphous high-κ oxides", "design": {"base": "Ta", "second": "Al", "second_percent": 14, "third": "Zr", "third_percent": 11, "fourth": null, "fourth_percent": 0, "nitrogen": 0}, "nominal_atomic_percent": {"Al": 4.24, "O": 69.74, "Ta": 22.69, "Zr": 3.33}, "method": "One cell of this glass, which learned potentials quenched from the melt and DFT then relaxed. One cell's values scatter about the glass's. Springs kept the hot anions from pairing. So fast a quench leaves more disorder than a real glass has, and the composition may really crystallise or unmix. VASP then calculated the cells in r²SCAN+rVV10 at one k-point, without spin. A cell counts as relaxed if no force is over 0.15 eV/Å. A learned potential proposes how the ions follow a strain or a field, and directions in which it slides are pinned. That can leave one cell's modulus a fifth too high. The moduli are Voigt's averages, an upper bound. Neighbours are counted within 1.32 times the cation's usual distance to its three nearest anions, and their means are over the cations. The mean bond length averages each kind of bond's median. The formation energy is from the elements' crystals and molecules, whose runs had their own cutoff and k-meshes, with no correction. The electrons' responses are plain r²SCAN's. The spectrum is of independent electrons on a finer mesh, with the empty bands raised by HSE06's shift. Tauc's line is fitted where α is 30,000 to 200,000 per cm, and no gap is given where it ends well below the cells' lowest transitions. The index is at 633 nm, from ε∞ in a finite field, with that spectrum's dispersion.", "check_against_measurements": {"summary": "Against measurements on dense films and bulk glasses of oxides and oxynitrides, this method's mean error, and its root-mean-square error in a change, were: density 1% low and 5% (45 cases); Young's modulus 18% low and 21% (29 cases); index 1% high and 3% (34 cases); dielectric constant κ 3% low and 37% (76 cases); Tauc gap 13% low and 23% (31 cases, and 1 with no value). Over amorphous materials of all sorts, they were 1% high and 2% for 50 bond lengths, and 1% high and 13% for 53 coordination numbers. No formation energy or thermal conductivity was compared.", "properties": {"density": {"bar": "met", "least_change_taken_as_resolved": "12%"}, "Young's modulus": {"bar": "missed, with an error in a change of 21% (23% among films), against a bar of 11% and 64% for predicting no change", "least_change_taken_as_resolved": "26%"}, "refractive index": {"bar": "missed, with an error in a change of 4.1% among films, against a bar of 3.5% and 19% for predicting no change", "least_change_taken_as_resolved": "7%"}, "dielectric constant κ": {"bar": "missed, with an error in a change of 37% (45% among films), against a bar of 15% and 90% for predicting no change", "least_change_taken_as_resolved": "57%"}, "Tauc gap": {"bar": "missed, with an error in a change of 23%, against a bar of 9% and 39% for predicting no change", "least_change_taken_as_resolved": "26%"}, "mean bond length": {"bar": "missed, with an error in a change of 2.7% among films, against a bar of 2% and 22% for predicting no change", "least_change_taken_as_resolved": "4%"}, "mean coordination number": {"bar": "missed, with an error in a change of 13% (15% among films), against a bar of 10% and 69% for predicting no change", "least_change_taken_as_resolved": "17%"}}}, "atoms_in_the_cell": {"Al": 4, "O": 69, "Ta": 22, "Zr": 4}, "density_g_per_cm3": 7.328, "youngs_modulus_gpa": 108.966, "mean_coordination": 5.667, "mean_bond_length_angstrom": 1.96, "formation_energy_ev_per_atom": -3.12, "bulk_modulus_gpa": 80.453, "shear_modulus_gpa": 42.757, "failures": [], "structure_from_the_learned_potential": {"cubic_cell_side_angstrom": 10.873, "positions_angstrom": {"Al": [[5.403, 5.92, 7.959], [6.847, 1.497, 0.914], [0.001, 5.219, 1.754], [1.377, 7.377, 10.511]], "O": [[3.451, 10.67, 0.934], [8.501, 1.0, 1.585], [1.308, 4.494, 2.739], [5.138, 8.805, 10.174], [6.068, 0.969, 7.823], [10.585, 3.369, 6.971], [10.79, 3.302, 9.612], [1.87, 3.074, 0.573], [1.366, 9.187, 10.588], [0.516, 8.615, 5.225], [6.885, 6.877, 8.26], [4.329, 10.733, 4.593], [9.332, 0.03, 6.506], [7.636, 9.668, 8.641], [1.517, 1.306, 8.729], [10.105, 3.574, 1.694], [1.39, 7.418, 8.758], [5.403, 5.751, 6.066], [9.492, 6.219, 2.367], [6.046, 4.433, 3.99], [2.044, 4.398, 8.348], [10.759, 5.739, 4.803], [7.154, 6.713, 3.541], [0.032, 2.214, 3.774], [8.214, 9.065, 1.974], [9.544, 8.316, 7.526], [7.216, 6.894, 0.748], [10.523, 6.142, 7.463], [4.127, 7.094, 7.937], [0.445, 9.883, 8.009], [5.778, 2.24, 5.287], [10.336, 10.396, 3.554], [5.732, 4.118, 7.967], [7.096, 2.954, 2.135], [5.418, 1.209, 2.169], [2.43, 9.183, 6.762], [1.814, 6.534, 6.232], [1.015, 0.767, 5.914], [3.121, 7.488, 0.123], [6.831, 2.701, 10.397], [8.634, 4.809, 8.915], [8.568, 4.273, 4.058], [9.674, 10.188, 10.417], [6.299, 0.264, 10.588], [3.493, 7.056, 4.539], [4.867, 6.637, 2.201], [5.554, 9.349, 2.537], [3.695, 4.796, 3.612], [5.144, 5.562, 9.835], [5.7, 8.057, 4.864], [6.93, 10.354, 4.888], [2.999, 2.037, 2.924], [0.465, 0.911, 1.452], [8.2, 5.773, 6.206], [10.633, 8.748, 1.723], [5.288, 9.599, 7.047], [1.319, 7.032, 3.036], [8.013, 2.958, 6.945], [2.417, 9.717, 3.12], [3.58, 10.444, 8.91], [1.905, 4.123, 5.417], [0.322, 6.261, 0.417], [3.777, 2.638, 9.544], [9.159, 1.266, 8.816], [4.81, 3.851, 0.929], [8.816, 8.144, 4.56], [3.682, 1.005, 6.679], [9.176, 7.403, 10.001], [8.599, 1.599, 4.379]], "Ta": [[9.901, 10.58, 1.313], [9.424, 10.309, 8.359], [8.693, 6.628, 8.31], [1.757, 2.939, 9.586], [0.853, 8.813, 3.41], [8.918, 7.49, 1.034], [3.182, 9.461, 10.465], [7.154, 8.817, 3.835], [10.197, 0.74, 4.977], [9.274, 3.102, 8.323], [8.799, 2.838, 2.92], [1.308, 2.518, 2.329], [5.262, 6.217, 3.994], [5.305, 3.603, 9.9], [2.093, 5.685, 4.252], [8.952, 6.17, 4.54], [5.909, 10.322, 8.98], [5.528, 0.498, 5.999], [2.19, 0.18, 7.315], [0.964, 4.823, 6.874], [4.256, 10.622, 2.726], [0.645, 8.013, 7.179]], "Zr": [[4.104, 8.082, 6.335], [4.929, 3.208, 2.753], [5.194, 7.022, 0.314], [6.604, 3.978, 6.009]]}}, "structure_relaxed_by_dft": {"cubic_cell_side_angstrom": 10.799, "positions_angstrom": {"Al": [[5.256, 5.885, 8.006], [6.825, 1.532, 0.919], [0.051, 5.226, 1.805], [1.366, 7.365, 10.474]], "O": [[3.43, 10.693, 0.898], [8.476, 1.029, 1.551], [1.368, 4.456, 2.731], [5.112, 8.812, 10.127], [6.044, 0.997, 7.698], [10.459, 3.268, 6.924], [10.686, 3.261, 9.549], [1.884, 3.096, 0.568], [1.346, 9.176, 10.494], [0.543, 8.531, 5.198], [6.759, 6.809, 8.28], [4.265, 10.541, 4.556], [9.239, 0.004, 6.443], [7.549, 9.547, 8.578], [1.485, 1.249, 8.676], [10.091, 3.586, 1.673], [1.382, 7.336, 8.734], [5.238, 5.794, 6.091], [9.448, 6.2, 2.384], [6.094, 4.461, 4.044], [2.035, 4.334, 8.269], [10.707, 5.687, 4.805], [7.131, 6.696, 3.477], [0.022, 2.202, 3.721], [8.193, 9.042, 1.909], [9.468, 8.248, 7.423], [7.209, 6.86, 0.727], [10.445, 6.076, 7.394], [4.055, 7.134, 8.011], [0.442, 9.793, 7.932], [5.625, 2.246, 5.122], [10.27, 10.328, 3.496], [5.578, 4.096, 7.96], [7.053, 2.96, 2.159], [5.464, 1.139, 2.205], [2.446, 9.089, 6.731], [1.863, 6.439, 6.207], [1.006, 0.75, 5.862], [3.099, 7.494, 0.176], [6.873, 2.761, 10.331], [8.537, 4.793, 8.877], [8.579, 4.277, 4.013], [9.612, 10.107, 10.31], [6.26, 0.349, 10.486], [3.453, 7.088, 4.451], [4.825, 6.495, 2.171], [5.489, 9.188, 2.42], [3.729, 4.732, 3.713], [5.04, 5.503, 9.868], [5.709, 8.015, 4.82], [6.882, 10.323, 4.754], [3.021, 1.963, 2.941], [0.503, 0.911, 1.414], [8.083, 5.804, 6.177], [10.575, 8.67, 1.669], [5.285, 9.544, 6.965], [1.275, 6.931, 2.977], [7.912, 2.996, 6.882], [2.383, 9.632, 3.028], [3.606, 10.416, 8.817], [1.864, 4.033, 5.347], [0.244, 6.278, 0.433], [3.744, 2.556, 9.502], [9.015, 1.221, 8.746], [4.767, 3.685, 1.016], [8.813, 8.128, 4.475], [3.657, 1.022, 6.585], [9.136, 7.38, 9.863], [8.52, 1.619, 4.372]], "Ta": [[9.85, 10.515, 1.279], [9.334, 10.188, 8.28], [8.573, 6.576, 8.189], [1.753, 2.891, 9.509], [0.834, 8.733, 3.379], [8.95, 7.423, 0.965], [3.166, 9.444, 10.384], [7.15, 8.77, 3.723], [10.116, 0.743, 4.939], [9.153, 3.06, 8.321], [8.791, 2.835, 2.9], [1.35, 2.493, 2.306], [5.244, 6.211, 3.974], [5.243, 3.558, 9.942], [2.104, 5.654, 4.247], [8.9, 6.151, 4.506], [5.852, 10.295, 8.902], [5.479, 0.471, 5.903], [2.187, 0.155, 7.247], [0.913, 4.716, 6.795], [4.234, 10.518, 2.68], [0.661, 7.922, 7.144]], "Zr": [[4.125, 7.974, 6.306], [4.977, 3.119, 2.908], [5.203, 7.031, 0.342], [6.419, 3.939, 6.056]]}}, "run_times": ["melt and quench on the learned potential PET-MAD-S 1.6 (with VASP's single points, to correct its pressure), 6 runs (96 to 103 atoms): 3,680 to 10,828 s each on 4 vCPUs (AMD EPYC, Intel Xeon).", "r²SCAN+rVV10 relaxation in VASP, 6 runs (96 to 103 atoms): 229 to 1,781 s each on 16 vCPUs (AMD EPYC, Intel Xeon).", "r²SCAN response to a field in VASP, 4 runs (96 to 103 atoms): 1,005 to 2,879 s each on 16 vCPUs (AMD EPYC, Intel Xeon).", "r²SCAN+rVV10 force constants in VASP, 4 runs (96 to 103 atoms): 428 to 870 s each on 16 vCPUs (AMD EPYC, Intel Xeon).", "r²SCAN+rVV10 elastic constants in VASP, 6 runs (96 to 103 atoms): 802 to 1,560 s each on 16 vCPUs (AMD EPYC, Intel Xeon).", "HSE06 levels in VASP, 4 runs (96 to 103 atoms): 93 to 323 s each on 16 vCPUs (AMD EPYC).", "r²SCAN optical spectrum in VASP, 4 runs (96 to 103 atoms): 349 to 795 s each on 16 vCPUs (AMD EPYC, Intel Xeon).", "r²SCAN response to a field in VASP (again, by damped steps, as the Born charges had missed their sum rule) (103 atoms): 2,183 s on 16 vCPUs (AMD EPYC)."]}